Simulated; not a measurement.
{"reaction": "Te(OEt)2 + NH3 → Te(NH2)(OEt) + EtOH", "what": "Exchange of OEt in diethoxotellurium with NH3, in the gas", "ligands": {"OEt": "ethoxo", "NH2": "amido"}, "about": "Each species is calculated as one uncharged molecule in vacuum, in its lowest form found, whatever its form in a real solid, liquid or vapour. Molecules are chosen to fill series, and some have never been made.", "series": ["Exchange of OEt in M(OEt)2 with NH3, in the gas", "Exchange of X in TeX2 with NH3, in the gas"], "method": {"program": "The DFT code, in Gaussian basis sets, with all electrons and scalar relativity (X2C).", "structures": "Shapes, conformers and spins were searched with the learned potential OrbMol-v2. The lowest few of each spin were then relaxed in PBE0-D3(BJ), which also gave the harmonic vibrations. That used x2c-TZVPPall on C and H, and the energies' basis on other atoms.", "energies": "Single points on those structures, each with a search for lower electronic states, in x2c-TZVPPall (quadruple zeta from K on) with added diffuse functions, and with no counterpoise correction. Open shells are unrestricted, and so is a singlet where that lowers it. Each species has the spin that is lowest in ωB97M-V, which is the main method. ωB97M(2) is a double hybrid.", "CCSD(T)": "On restricted Hartree–Fock orbitals, in x2c-TZVPPall, plus MP2's change on going to x2c-QZVPPall with added diffuse functions. Hf to Hg instead have cc-pwCVTZ-PP and cc-pwCVQZ-PP, with core potentials. The valence is correlated, with any shells just under it, and the rest is frozen. It isn't extrapolated to a complete basis.", "thermal_terms": "An ideal gas at 1 bar, of rigid rotors with PBE0-D3(BJ)'s unscaled harmonic vibrations. The entropy of modes under about 100 cm⁻¹ is damped by Grimme's formula. Only one conformer counts, so entropies and free energies of floppy molecules are rough. All the methods share these terms, and the spin–orbit shift.", "charges_and_bond_orders": "Intrinsic charges and spin populations come from the DFT code's own form of intrinsic atomic orbitals, and bond orders are Wiberg–Mayer indices in similar orbitals.", "spin_orbit_coupling": "Its shift is that of self-consistent two-component PBE0, in a triple-zeta basis with spin–orbit core potentials on heavy atoms. A light degenerate radical has its first-order lowering instead, and a free F, Cl or Br atom has its hydride's shift plus that lowering (an atom's from the DFT code's built-in PBE atom)."}, "check_against_measurements": "This reaction counts as unchecked, as the check had too few cases like it. On 30 measured exchange enthalpies (nearly all the mean, per ligand, of replacing all of a centre's halides, methyls or hydrides with HF or water), ωB97M-V is off by a mean of 5 kJ/mol (11%), and passes the marks that were set beforehand.", "check_of_the_search": "Of 139 random reactions that were searched again, with 2.5 times the effort and other random starts, 0 of 263 species and 2 of 32 saddles came out over 4 kJ/mol lower. The largest fall in a barrier was 41 kJ/mol (13%). The reaction enthalpies moved by a mean of 0.1 kJ/mol (0.04%). That leaves out 1 whose repeat hadn't ended.", "products_less_reactants": {"enthalpy_at_298_K_kJ_per_mol": {"ωB97M-V": 8.9, "PBE0-D3(BJ)": 6.3, "r²SCAN-D4": 12.1, "ωB97M(2)": 11.6, "CCSD(T)": 11.0}, "agreement": "The 5 values agree on its sign. They span 6 kJ/mol, or 65% of ωB97M-V's.", "its_parts_kJ_per_mol": {"ωB97M-V electronic energy": 7.6, "spin–orbit shift": 0.8, "PBE0-D3(BJ) zero-point energy": 2.8, "heating to 298 K": -2.3}, "PBE0-D3(BJ)_entropy_at_298_K_J_per_mol_K": 36, "ωB97M-V_Gibbs_energy_at_1_bar_kJ_per_mol": {"298 K": -2, "500 K": -10, "700 K": -19}, "D3(BJ)_dispersion's_part_of_PBE0's_value_kJ_per_mol": 7.5}, "barrier": {"path": "One step, in the reactant's spin, in which one molecule of the co-reactant binds to the centre, and passes a hydrogen to the leaving ligand's donor atom. No other mechanism was searched, and one may be faster. Any complex of the two reactants isn't calculated here. Where a Lewis acid meets a base such as NH3 or H2O, the barrier from their complex can be higher by 100 kJ/mol or more.", "search": "It's the lowest found in 40 tries with the learned potential OrbMol-v2, refined in PBE0-D3(BJ). Only the potential's own saddle, which lies close by, was followed downhill to both sides. ", "check_against_measurements": "This kind of step is unchecked, as the check had no such case. A check on 9 measured activation energies (of β-hydride elimination from alkyls of B, Al and Ga, and of the decay of SiH4, Si2H6 and GeH4) missed its marks, as only 5 gave a saddle in PBE0. With ωB97M-V added for such saddles, 9 of the same cases give one, and ωB97M-V is off by a mean of 10 kJ/mol (6.3%), and most on Si2H6, whose saddle lies under its products. Its changes between like molecules are 83% off, and too few are clear for a verdict.", "from_the_separate_reactants_to_the_saddle_without_tunnelling": {"enthalpy_at_298_K_kJ_per_mol": {"ωB97M-V": 76.1, "PBE0-D3(BJ)": 63.8, "r²SCAN-D4": 59.4, "ωB97M(2)": 78.7, "CCSD(T)": 77.0}, "agreement": "The 5 values agree on its sign. They span 19 kJ/mol, or 25% of ωB97M-V's.", "its_parts_kJ_per_mol": {"ωB97M-V electronic energy": 79.3, "spin–orbit shift": -0.5, "PBE0-D3(BJ) zero-point energy": 2.1, "heating to 298 K": -4.8}, "PBE0-D3(BJ)_entropy_at_298_K_J_per_mol_K": -150, "ωB97M-V_Gibbs_energy_at_1_bar_kJ_per_mol": {"298 K": 121, "500 K": 151, "700 K": 182}, "D3(BJ)_dispersion's_part_of_PBE0's_value_kJ_per_mol": -6.2}, "saddle_in_PBE0-D3(BJ)": {"imaginary_wavenumber_cm⁻¹": 207, "breaking": [{"bond": "N–H", "length_Å": 1.494, "order": 0.29}, {"bond": "Te–O", "length_Å": 2.227, "order": 0.4}], "forming": [{"bond": "O–H", "length_Å": 1.057, "order": 0.56}, {"bond": "Te–N", "length_Å": 2.216, "order": 0.62}], "moving_hydrogen's_intrinsic_charge_e": 0.36, "centre's_intrinsic_charge_e": 0.76, "atoms_Å": "Te 0.000 0.000 0.000; C -0.973 2.259 -3.493; C -0.960 1.946 -2.014; O -0.588 0.601 -1.830; H -1.675 1.607 -4.016; H 0.017 2.107 -3.925; H -1.272 3.296 -3.662; H -1.954 2.128 -1.584; H -0.263 2.616 -1.489; C -4.508 -0.108 -0.187; C -3.083 -0.510 -0.473; O -2.188 0.267 0.322; H -4.771 -0.290 0.856; H -4.658 0.952 -0.400; H -5.190 -0.684 -0.815; H -2.915 -1.573 -0.269; H -2.811 -0.325 -1.512; N -0.731 -0.565 2.014; H -1.955 -0.154 1.263; H -0.522 -1.529 2.237; H -0.370 0.028 2.749"}}, "rates": {"method": "Transition-state theory for this one path, with no tunnelling or recrossing, for a free precursor molecule in 100 Pa of the co-reactant. It's capped where the step or its reverse would outrun the collisions of hard spheres 5 Å across. Where the two bind by over about 90 kJ/mol, most of the precursor can be held as their complex, and reacts more slowly than this. It's the forward rate alone, in the high-pressure limit, so a small molecule at a reactor's pressure can be far slower, and a surface far faster. The rates aren't checked against measurements, and an error of 10 kJ/mol changes one 8-fold at 300 °C. The methods share their entropies, whose error can be tenfold too, and isn't in the spread.", "200 °C": {"log10_of_the_rate_per_s": {"ωB97M-V": -6.3, "PBE0-D3(BJ)": -4.9, "r²SCAN-D4": -4.4, "ωB97M(2)": -6.6, "CCSD(T)": -6.4}, "spread_across_methods_in_powers_of_ten": 2.1, "in_ωB97M-V": {"set_by": "the saddle", "ΔH_kJ_per_mol": 76, "log10_of_the_prefactor_of_exp(−ΔH/RT)_per_s": 2.1}}, "300 °C": {"log10_of_the_rate_per_s": {"ωB97M-V": -4.7, "PBE0-D3(BJ)": -3.6, "r²SCAN-D4": -3.2, "ωB97M(2)": -5.0, "CCSD(T)": -4.8}, "spread_across_methods_in_powers_of_ten": 1.8, "in_ωB97M-V": {"set_by": "the saddle", "ΔH_kJ_per_mol": 77, "log10_of_the_prefactor_of_exp(−ΔH/RT)_per_s": 2.3}}, "400 °C": {"log10_of_the_rate_per_s": {"ωB97M-V": -3.6, "PBE0-D3(BJ)": -2.7, "r²SCAN-D4": -2.3, "ωB97M(2)": -3.8, "CCSD(T)": -3.7}, "spread_across_methods_in_powers_of_ten": 1.5, "in_ωB97M-V": {"set_by": "the saddle", "ΔH_kJ_per_mol": 77, "log10_of_the_prefactor_of_exp(−ΔH/RT)_per_s": 2.4}}}, "species": [{"species": "Te(OEt)2", "name": "diethoxotellurium", "formula": "C4H10O2Te", "spin": "singlet", "starts_relaxed": {"by the learned potential": 36, "by DFT, until clearly higher": 3}, "in_PBE0-D3(BJ)": {"bonds_to_the_centre": [{"ligand": "OEt", "count": 2, "distances_Å": {"Te–O": 1.944}, "bond_order": 0.82, "relaxed_force_constant_N_per_m": 321, "ligand's_intrinsic_charge_e": -0.42}], "angles_degrees": {"O–Te–O": [101]}, "centre's_charge_e": {"intrinsic": 0.83, "Bader": 1.12}, "dipole_moment_D": 0.18, "highest_filled_level_eV": -6.04, "orbital_gap_eV": 4.71, "zero_point_energy_kJ_per_mol": 369.0, "entropy_at_298_K_J_per_mol_K": 410, "strongest_harmonic_infrared_bands_[cm⁻¹,km/mol]": [[568, 70], [905, 65], [1078, 171], [1089, 82], [3023, 105]], "atoms_Å": "Te 0.000 0.000 0.000; C -1.350 2.585 -2.057; C 0.051 2.022 -2.093; O 0.078 0.620 -1.841; H -1.789 2.471 -1.064; H -1.989 2.068 -2.775; H -1.335 3.647 -2.308; H 0.693 2.547 -1.376; H 0.491 2.145 -3.086; C -3.060 -0.960 -1.566; C -2.718 -1.038 -0.098; O -1.915 0.059 0.330; H -3.567 -0.021 -1.792; H -2.158 -1.018 -2.178; H -3.719 -1.785 -1.844; H -3.623 -0.987 0.514; H -2.215 -1.985 0.129"}}, {"species": "NH3", "name": "ammonia", "formula": "H3N", "smiles": "N", "spin": "singlet"}, {"species": "Te(NH2)(OEt)", "name": "amido(ethoxo)tellurium", "formula": "C2H7NOTe", "spin": "singlet", "starts_relaxed": {"by the learned potential": 32, "by DFT, until clearly higher": 3}, "in_PBE0-D3(BJ)": {"bonds_to_the_centre": [{"ligand": "NH2", "count": 1, "distances_Å": {"Te–N": 1.981}, "bond_order": 0.98, "relaxed_force_constant_N_per_m": 272, "ligand's_intrinsic_charge_e": -0.28}, {"ligand": "OEt", "count": 1, "distances_Å": {"Te–O": 1.962}, "bond_order": 0.76, "relaxed_force_constant_N_per_m": 303, "ligand's_intrinsic_charge_e": -0.45}], "angles_degrees": {"N–Te–O": [102]}, "centre's_charge_e": {"intrinsic": 0.73, "Bader": 1.02}, "dipole_moment_D": 1.55, "highest_filled_level_eV": -6.03, "orbital_gap_eV": 5.04, "zero_point_energy_kJ_per_mol": 252.0, "entropy_at_298_K_J_per_mol_K": 368, "strongest_harmonic_infrared_bands_[cm⁻¹,km/mol]": [[472, 199], [638, 46], [918, 39], [1087, 109], [1132, 64]], "atoms_Å": "Te 0.000 0.000 0.000; N 1.472 0.070 1.324; H 1.184 0.160 2.286; H 2.236 0.691 1.105; C -1.036 4.099 -0.179; C -0.194 2.870 -0.415; O -0.829 1.766 0.210; H -1.146 4.289 0.889; H -0.569 4.972 -0.641; H -2.031 3.970 -0.608; H 0.810 3.016 0.004; H -0.074 2.682 -1.489"}}, {"species": "EtOH", "name": "ethanol", "formula": "C2H6O", "smiles": "CCO", "spin": "singlet"}], "run_times": ["search over shapes, conformers and spins, with the learned potential OrbMol-v2, 4 runs (4 to 17 atoms): 11 to 132 s each on 4 vCPUs (AMD EPYC).", "PBE0-D3(BJ) relaxations and vibrations, in the DFT code (17 atoms): 252 s on 8 vCPUs (AMD EPYC).", "single points in four functionals, with PBE0's charges and bond orders, in the DFT code, 2 runs (17 to 21 atoms): 191 to 281 s each on 8 vCPUs (AMD EPYC).", "PBE0-D3(BJ) relaxations and vibrations, in the DFT code, 3 runs (4 to 12 atoms): 7 to 250 s each on 4 vCPUs (AMD EPYC).", "single points in four functionals, with PBE0's charges and bond orders, in the DFT code, 3 runs (4 to 12 atoms): 15 to 133 s each on 4 vCPUs (AMD EPYC).", "PBE0 single points without and with spin–orbit coupling, in the DFT code, 4 runs (4 to 17 atoms): 3 to 24 s each on 4 vCPUs (AMD EPYC).", "CCSD(T) in a triple-zeta basis, and MP2 in a quadruple-zeta one, in the DFT code, 2 runs (12 to 17 atoms): 56 to 293 s each on 16 vCPUs (AMD EPYC).", "CCSD(T) in a triple-zeta basis, and MP2 in a quadruple-zeta one, in the DFT code (4 atoms): 3 s on 4 vCPUs (AMD EPYC).", "CCSD(T) in a triple-zeta basis, and MP2 in a quadruple-zeta one, in the DFT code (9 atoms): 7 s on 8 vCPUs (AMD EPYC).", "search for the saddle point, with the learned potential OrbMol-v2 (21 atoms): 583 s on 4 vCPUs (AMD EPYC).", "PBE0-D3(BJ) saddle search and vibrations, in the DFT code (21 atoms): 224 s on 8 vCPUs (AMD EPYC).", "PBE0 single points without and with spin–orbit coupling, in the DFT code (21 atoms): 30 s on 8 vCPUs (AMD EPYC).", "CCSD(T) in a triple-zeta basis, and MP2 in a quadruple-zeta one, in the DFT code (21 atoms): 461 s on 32 vCPUs (Intel Xeon)."]}